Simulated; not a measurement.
{"formula": "NdRh2B2C", "space_group": "I4/mmm", "property": "pair of antisites", "of": {"defect": "B and Rh on each other's sites", "charge": 0}, "method": {"name": "r²SCAN supercell, relaxed in a fixed cell", "program": "our DFT code", "known_error": "It wasn't checked against measurement; in our tests larger cells changed it by up to 0.52 eV, and may change it by more where the two atoms aren't neighbours or leave their sites."}, "notes": ["Two nearby atoms of unlike elements, from among B, Nd and Rh, were exchanged in a supercell of 54 atoms that repeats every 9.6 Å, and all atoms were relaxed in the fixed cell.", "The remaining notes are on the crystal's structure and ground state.", "Nd is calculated as trivalent, with its 4f electrons held in the core, so their moment and levels are left out. Its PAW file is pslibrary's, regenerated with an added f projector that was set by agreement with VASP."], "values": {"energy_to_exchange_two_nearby_atoms_eV": 4.11}, "structure": {"cell": {"a": 3.842, "c": 10.289}, "sites": [["Nd", "2a", 0, 0, 0], ["Rh", "4d", 0, 0.5, 0.25], ["B", "4e", 0, 0, 0.3543], ["C", "2b", 0, 0, 0.5]], "relaxed_in": "r²SCAN", "starting_structure": "a calculated one from the Materials Project"}, "ground_state": {"method": "r²SCAN", "program": "our DFT code", "energy_above_hull_meV_per_atom": 0, "magnetic_order_without_4f_moments": "none"}, "notes_on_the_results": {"notes": ["The cheapest pair that stays exchanged is B–Rh (2.20 Å), whose exchange takes 4.11 eV.", "The mean distance to the atoms that were nearest to each site goes from 1.50 to 1.85 Å with Rh on B's site (1 C) and from 2.20 to 2.21 Å with B on Rh's site (1 Rh and 3 B, which end at 1.82 to 2.49 Å). Those atoms are each site's nearest before the swap, and needn't be so afterwards. The distances that shorten by 0.4 Å or more, to under 3.6 Å, are 2 B–Rh from 2.72 to 2.24 Å and 1 B–Rh from 3.84 to 3.38 Å.", "A learned potential (PET-OMat) gave DFT its first guesses, and found no other low minimum by pushing the atoms around this pair, leaving aside any in which it goes back. Also relaxed: Nd–Rh (5.01 Å) from a pushed guess, 2.58 eV higher; Nd–Rh (5.01 Å) from its first guess, 2.79 eV higher. Part of that comparison is only on the relaxation's coarser k-points. Nd–Rh (3.21 Å) and B–Nd (3.10 Å) don't count, since on relaxing one of the two atoms goes back to its own site. A further pair was relaxed only with that potential, which puts B–Nd (3.65 Å) higher, though it can misrank them."]}, "run_times": {"this_property": ["The learned potential PET-OMat, relaxations of a supercell with an antisite pair, 2 runs (54 atoms): 37 s (3 defect positions) and 48 s (2 defect positions) on 16 vCPUs (AMD EPYC).", "Our DFT code, r²SCAN relaxation in a fixed cell, 7 runs (54 atoms, 3×3×3 k-mesh): from 40 s (5 steps) to 3.1 min (19 steps) on 16 vCPUs (Intel Xeon), summing to 9.3 min.", "Our DFT code, r²SCAN single point, 12 runs (54 atoms): from 28 s (3×3×3 k-mesh, spin-polarised) to 8.7 min (6×6×6 k-mesh) on 16 vCPUs, summing to 22 min.", "Our DFT code, r²SCAN single point, 2 runs (6 atoms): 6 s (243 k-points) and 16 s (1,944 k-points) on 4 vCPUs (Intel Xeon).", "Together these used 8.7 vCPU-hours.", "Its runs, timed or not, include those on the perfect crystal."]}}